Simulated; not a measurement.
{"formula": "HfS2", "space_group": "R-3m", "property": "point defect", "of": {"defect": "Sc on Hf's site"}, "method": {"name": "HSE06 supercell at one k-point, with the atoms held where r²SCAN+rVV10 left them after a search in PBEsol, and corrected for its size", "program": "VASP 6.6.1, with our DFT code for the band gap and the permittivities, and pydefect 0.10.1 for the correction", "known_error": "Only two deep acceptors' levels were checked, which were 0.06 and 0.13 eV deeper than measured."}, "notes": ["Charges from +1 to −1 were calculated, in a supercell of 48 atoms whose images lie 10.3 Å apart. There, at one mean-value k-point, away from Γ, VASP relaxed seven defect structures with PBEsol, and then, with r²SCAN+rVV10, the best at each charge that the defect held. A relaxation stops, often at its first step in the second functional, once it is predicted to gain under 4 meV more in the first or 8 meV in the second, and that gain is counted. One that runs out of steps may have up to 50 meV left. The size correction (after Kumagai and Oba) uses a static permittivity of 5 to 36 by axis.", "VASP then ran HSE06 on three of the defect's structures and on the perfect cell, with the atoms held. Those are the states that were stable in r²SCAN or might become so, and the hybrid hasn't tested any other charge. The valence-band top is the perfect cell's highest level, moved by r²SCAN's step from its k-point to the true top, and the gap of 1.8 eV is HSE06's by our DFT code. These values leave out spin–orbit coupling, which hardly changes the ground state's gap.", "Where Sc has a partly filled d or f shell, its levels are less sure, since its structures and spins are r²SCAN's, and a hybrid too can misplace such a shell.", "Only the nearest neighbours are listed, so longer bonds may be left out.", "A shallow level's depth isn't the hybrid's own, since the model takes its mass and permittivity from the study in r²SCAN.", "The remaining notes are on the crystal's structure and ground state.", "The gap in r²SCAN+rVV10 is typically 20 to 30% too narrow, by our tests."], "caution": "Some of these results are doubtful; see the notes after them.", "values": {"host_band_gap_eV": 1.78, "stable_charges": [0, -1], "transition_levels": [{"charges": "0/-1", "above_valence_band_eV": 0.03, "below_conduction_band_eV": 1.75, "kind": "shallow acceptor"}]}, "structure": {"cell": {"a": 3.633, "c": 18.021}, "sites": [["Hf", "3a", 0, 0, 0], ["S", "6c", 0, 0, 0.2536]], "relaxed_in": "r²SCAN+rVV10", "starting_structure": "a calculated one from the Alexandria database"}, "ground_state": {"method": "r²SCAN+rVV10", "program": "our DFT code", "energy_above_hull_meV_per_atom": 7, "magnetic_order": "none"}, "notes_on_the_results": {"notes": ["As the Fermi level rises through the gap, the defect's charge goes from 0 to −1. (0/−1) is shallow: no deeper state of its hole was found, and a hydrogen-like model with a calculated band mass of 0.79 free-electron masses binds it by roughly 0.031 eV. No positive state was found to be stable in the gap (though the crossing (+1/−1) lies only 0.04 eV inside the valence band).", "Counting from the valence-band top, the study from r²SCAN+rVV10's energies, in the same gap, has (0/−1) shallow, about 0.031 eV from the valence-band top by a hydrogen-like model.", "At a charge of −1, it has 6 S at 2.57 Å, where Hf had 6 S at 2.54 Å.", "In HSE06 some of the charge is in a band at a charge of 0, so that state is left out.", "These further numbers aren't settled. A state at a charge of 0 isn't counted, since some of the charge is in a band. If it is counted, then by HSE06's own states, at +1, 0 and −1, (0/−1) lies 0.17 eV above the valence-band top. The energy of so spread a hole depends on the cell. At its one k-point, the perfect crystal's highest filled level lies 0.07 eV below the valence-band top, and the hole gains up to 0.12 eV by exchange with itself.", "The remaining notes are on the crystal's structure and ground state.", "The crystal lies 7 meV per atom above another structure of this formula, in space group P-3m1."]}, "run_times": {"this_property": ["Our DFT code, r²SCAN single point, 2 runs (3 atoms): 3 s (196 k-points) and 4 s (500 k-points) on 4 vCPUs (AMD EPYC).", "Our DFT code, r²SCAN single point with band energies, 3 runs (3 atoms): from 5 s (196 k-points, bands at 16 k-points) to 6 s (196 k-points, bands at 99 k-points) on 4 vCPUs (AMD EPYC), summing to 16 s.", "Our DFT code, HSE06 single point with band energies (3 atoms, 256 k-points, bands at 3 k-points): 31 s on 16 vCPUs (AMD EPYC).", "Our DFT code, r²SCAN DFPT Γ-point phonons, permittivity and Born charges with their ground state (3 atoms, 242 k-points, further k-points of its own for the field's response): 21 s on 4 vCPUs (AMD EPYC).", "pydefect, finite-size charge corrections, 12 runs: 2 to 4 s each on 4 vCPUs, summing to 29 s.", "Its runs, timed or not, include those on the perfect crystal, and the semilocal search for the defect's structures."]}}